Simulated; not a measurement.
{"formula": "InAl3Sb4", "space_group": "P-43m", "property": "Pockels effect", "method": {"name": "r²SCAN perturbation theory for χ⁽²⁾, the Raman tensors and the Born charges, and r²SCAN+rVV10 finite displacements for the vibrations at Γ, in a clamped cell at 0 K and at low optical frequency", "program": "The DFT code, with our own scripts for combining those by Veithen, Gonze and Ghosez's formula", "known_error": "In our tests on three crystals whose gaps in r²SCAN are under 1.5 eV, CdSe's r was 0.9 times the measured one, GaAs's 1.4 times, and CuCl's had the wrong sign."}, "notes": ["r is in Voigt's notation, with x, y and z along a, b and c. Symmetry gives the entries that aren't listed, and all change sign in the inverted crystal.", "Each largest value is over all polarisations of the light and directions of the field. The field's sense, which isn't given, is the one that makes r positive, and its parts' signs follow that.", "A field E changes the refractive index n by −n³rE/2.", "A direction in square brackets is a lattice vector's.", "The values leave out spin–orbit coupling.", "The remaining notes are on the crystal's structure and ground state.", "Without spin–orbit coupling, a narrow gap in r²SCAN+rVV10 of a compound of Sb, Te, Hg or Tl can be too wide as well as too narrow.", "With spin–orbit coupling a gap in r²SCAN+rVV10 is usually too narrow, so it needn't be nearer the real one than the gap without."], "structure": {"cell": {"a": 6.245}, "sites": [["In", "1a", 0, 0, 0], ["Al", "3c", 0, 0.5, 0.5], ["Sb", "4e", 0.2582, 0.2582, 0.2582]], "relaxed_in": "r²SCAN+rVV10", "starting_structure": "an ordered model of a disordered alloy, made by putting other elements into a structure from the Materials Project or the Crystallography Open Database and relaxing it with the learned potential PET-OMat"}, "values": {"largest_r_pm_per_V": 2.85, "largest_n3r_pm_per_V": 104, "largest_n3r_over_the_permittivity_along_the_field_pm_per_V": 8.33, "of_the_largest_r": {"light_polarised": "along [111]", "field": "along [111]", "electrons_part_pm_per_V": 3.49, "ions_part_pm_per_V": -0.64, "clamped_permittivity_along_the_field": 12.5, "vibrations_that_give_most": [{"frequency_cm-1": 308, "part_pm_per_V": -0.49, "kinetic_energy": "82% on Al and 18% on Sb"}, {"frequency_cm-1": 181, "part_pm_per_V": -0.28, "kinetic_energy": "53% on In and 46% on Sb"}, {"frequency_cm-1": 53, "part_pm_per_V": 0.19, "kinetic_energy": "62% on Sb and 29% on In"}]}, "r_pm_per_V": {"r41": -2.47}, "electrons_parts_pm_per_V": {"r41": -3.02}, "ions_parts_pm_per_V": {"r41": 0.55}, "refractive_index": 3.316}, "ground_state": {"method": "r²SCAN+rVV10", "program": "dft", "energy_above_hull_meV_per_atom": 6, "magnetic_order": "none"}, "notes_on_the_results": {"notes": ["The electrons' response keeps r²SCAN's own gap, which is about 1.2 eV on its k-mesh, though a mesh can miss the band edges. The cell is clamped, as above its acoustic resonances, so the part that a piezoelectric strain adds is left out.", "The product n³r is largest for about the same light and field as r.", "The ratio of n³r to the clamped permittivity along the field is largest for about the same light and field as r."]}, "run_times": {"this_property": ["r²SCAN DFPT Raman tensors and χ⁽²⁾ with their ground state (8 atoms, 4×4×4 k-mesh, 8×8×8 k-mesh for the density and further k-points of its own for the field's response): 2.2 min on 16 vCPUs (AMD EPYC).", "r²SCAN+rVV10 finite-difference Γ-point phonons with their ground state (8 atoms, 5×5×5 k-mesh): 21 s on 16 vCPUs (AMD EPYC).", "r²SCAN DFPT permittivity and Born charges with their ground state (8 atoms, 5×5×5 k-mesh, 7×7×7 k-mesh for the density and further k-points of its own for the field's response): 26 s on 16 vCPUs (AMD EPYC).", "Together these used 48 vCPU-minutes."]}}